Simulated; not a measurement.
{"formula": "CuIn2AsS2", "space_group": "I-4m2", "property": "Seebeck coefficient against doping and temperature", "of": {"carriers": "holes"}, "method": {"name": "Boltzmann equation at a constant relaxation time, on r²SCAN's bands with spin–orbit coupling", "program": "The DFT code and BoltzTraP2 26.3.1", "known_error": "In our tests on six undoped semimetals at 300 K, it had the wrong sign in four, and missed the measured coefficients by 9 to 177 μV/K. In later tests with the DFT code on ScAs and WSi₂, whose bands overlap by over 1 eV, it had the right signs, and missed their small coefficients by up to 7 μV/K. In our tests on 18 doped crystals with gaps under 1 eV in r²SCAN, it missed 76 measured coefficients by 24 μV/K in the median, and nine in ten by under 100. Our checks add no k-points between the lines that a note describes, so a value can occasionally be off by several times what they show, above all where many bands cross near an edge, as in a supercell."}, "notes": ["Each mass is that of one parabolic band with as many holes and the same conductivity or Seebeck coefficient. Those are of the holes alone, and count the undoped crystal's own among them.", "The values without an axis are for grains of all orientations side by side.", "While one sign of carrier conducts, the coefficient depends on how the relaxation time changes with energy, and not on its length. The second set of values has scattering in proportion to the density of states, which in doped crystals missed measurements by more, nearly always falling short, and sometimes had the wrong sign. Among undoped semimetals it had the measured sign in CoSi, NbP, NbAs, TaAs and ScAs, but on r²SCAN's bands not in Fe₂VAl.", "Doping only moves the Fermi level in the static crystal's bands, which is crude at 10²¹ per cm³. Phonon drag and polarons are left out, and whether the crystal can be so doped or so heated isn't calculated.", "The remaining notes are on the crystal's structure and ground state.", "r²SCAN puts Cu's and Ag's filled d levels too high, so such a compound's gap is typically 0.6 to 1.1 eV too narrow, and can close."], "caution": "Some of these results are doubtful; see the notes after them.", "structure": {"cell": {"a": 4.098, "c": 16.815}, "sites": [["Cu", "2a", 0, 0, 0], ["In", "4e", 0, 0, 0.345], ["As", "2c", 0, 0.5, 0.25], ["S", "4f", 0, 0.5, 0.5676]], "relaxed_in": "r²SCAN", "starting_structure": "a calculated one, made by putting other elements into a structure from the Materials Project or the Crystallography Open Database and relaxing it with the learned potential PET-OMat"}, "values": {"net_doping_per_cm3": [1e+18, 1e+19, 1e+20, 1e+21], "seebeck_coefficient_microvolt_per_K": {"300 K": [null, null, 167, 81], "600 K": [-47, null, 204, 133], "900 K": [-53, -38, 123, 166]}, "seebeck_coefficient_with_scattering_by_density_of_states_microvolt_per_K": {"300 K": [null, null, null, null], "600 K": [null, null, null, null], "900 K": [null, null, null, -149]}, "seebeck_coefficient_by_axis_microvolt_per_K": {"a": {"300 K": [null, 144, 174, 83], "600 K": [-36, 15, 227, 138], "900 K": [-41, -21, 157, 176]}, "c": {"300 K": [null, null, null, 75], "600 K": [null, null, null, 116], "900 K": [-73, -65, 50, 135]}}, "conductivity_over_relaxation_time_1e18_per_ohm_m_s": {"300 K": [null, null, 3.1, 21], "600 K": [2.1, 1.9, 2.9, 19], "900 K": [4.0, 3.7, 3.7, 17]}, "conductivity_over_relaxation_time_by_axis_1e18_per_ohm_m_s": {"a": {"300 K": [0.62, 0.66, 3.3, 24], "600 K": [1.9, 1.7, 3.1, 22], "900 K": [3.7, 3.5, 3.8, 20]}, "c": {"300 K": [null, null, 2.6, 17], "600 K": [2.6, 2.2, null, 14], "900 K": [4.5, 4.2, 3.5, 12]}}, "undoped_seebeck_coefficient_microvolt_per_K": {"300 K": null, "600 K": -51, "900 K": -55}, "undoped_seebeck_coefficient_with_scattering_by_density_of_states_microvolt_per_K": {"300 K": null, "600 K": null, "900 K": null}, "undoped_seebeck_coefficient_by_axis_microvolt_per_K": {"a": {"300 K": null, "600 K": -41, "900 K": -43}, "c": {"300 K": null, "600 K": null, "900 K": -74}}, "undoped_conductivity_over_relaxation_time_1e18_per_ohm_m_s": {"300 K": null, "600 K": 2.1, "900 K": 4.0}, "undoped_conductivity_over_relaxation_time_by_axis_1e18_per_ohm_m_s": {"a": {"300 K": 0.66, "600 K": 1.9, "900 K": 3.7}, "c": {"300 K": null, "600 K": 2.6, "900 K": 4.6}}, "undoped_carriers_of_each_sign_per_cm3": {"300 K": 2.2e+18, "600 K": 9.1e+18, "900 K": 2.3e+19}, "fermi_level_below_the_valence_band_top_eV": {"300 K": [-0.06, -0.02, 0.05, 0.17], "600 K": [-0.14, -0.11, -0.01, 0.15], "900 K": [-0.21, -0.2, -0.09, 0.11]}, "conductivity_mass_in_electron_masses": {"300 K": [null, null, 0.93, 1.3], "600 K": [1.1, 1.1, 1.2, 1.5], "900 K": [1.4, 1.4, 1.5, 1.7]}, "seebeck_mass_in_electron_masses": {"300 K": [null, null, 1.6, 2.8], "600 K": [2.1, null, 2.2, 2.6], "900 K": [2.4, 2.4, 2.4, 2.5]}, "highest_power_factor_over_relaxation_time_1e10_W_per_m_K2_s": {"300 K": null, "600 K": null, "900 K": 47}, "doping_at_that_power_factor_per_cm3": {"300 K": null, "600 K": null, "900 K": 1e+21}, "seebeck_coefficient_at_that_power_factor_microvolt_per_K": {"300 K": null, "600 K": null, "900 K": 166}, "with_a_coefficient_of_at_least_100_microvolt_per_K": {"highest_power_factor_over_relaxation_time_1e10_W_per_m_K2_s": {"300 K": null}, "doping_at_that_power_factor_per_cm3": {"300 K": null}, "seebeck_coefficient_at_that_power_factor_microvolt_per_K": {"300 K": null}}, "overlap_of_these_bands_eV": 0.01}, "ground_state": {"method": "r²SCAN", "program": "dft", "energy_above_hull_meV_per_atom": 34, "magnetic_order": "none"}, "notes_on_the_results": {"notes": ["The undoped crystal's own electrons and holes change the coefficient by 10 μV/K or more up to 10¹⁹ per cm³ at 300 K, up to 10²⁰ at 600 K and up to 10²⁰ at 900 K, and the second set's often at heavier doping and lower temperature too. Those values, of which some even have their sign reversed, hang on the overlap, and on giving electrons and holes the same relaxation time. r²SCAN can close a real gap. HSE06 gives these bands a gap of 0.63 eV.", "The bands have next to no gap or overlap, against a gap or overlap of under 0.05 eV without spin–orbit coupling. A narrow gap or an overlap can change much with the method, and these results with it.", "Within 0.3 eV of their top, the valence bands have maxima at a point near k = (0.02, 0.02, 0) (4 valleys). Here k is in the reciprocal axes of the conventional cell. Valleys with a barrier of under 15 meV between them count as one. Where two bands cross, the interpolation can make the crossing look like a valley.", "The sums count the calculated bands' states within 1.2 eV of the band edges, with BoltzTraP2's limit on the Fermi function's argument (fd._FD_XMAX) set to 60. For the second set, our script finds the mean squared velocity at each energy in bins of 0.005 meV, on up to eight randomly shifted k-meshes.", "BoltzTraP2 interpolated the bands from 403 k-points that symmetry leaves distinct, and misses further points near the edges by about 2 meV. The crystal's lattice planes lie up to 8.4 Å apart, so each k-point near a band edge was put on a line of 12 across the zone, at right angles to those planes. As a check, the sums were repeated with lines of half as many, and with a Fourier series that is smoother from one line to the next, and on a coarser mesh of the interpolated bands, each time with other random shifts. That changes the given tables of Seebeck coefficients and conductivities by 5% or less, with a coefficient's size taken as at least 86 μV/K and at most 500. Any that it changes by over 5%, or doesn't give, is null, as is an axis's coefficient wherever its conductivity is. So is any mass or power factor that rests on one, or itself changes by over 10%, or whose best doping isn't settled.", "If the real crystal has a gap, even HSE06 may leave it too narrow or closed, since the structure was relaxed without one, which can move the bonds that set it.", "The undoped values hang on the overlap, and the coefficient above all on the assumption that electrons and holes have the same relaxation time.", "The highest power factor is sought among the dopings of 10¹⁷ to 10²¹ per cm³ that give the coefficient the carriers' own sign, and leave the Fermi level within 0.5 eV of the overlap. At 900 K it is still rising at one of those limits."]}, "run_times": {"this_property": ["r²SCAN+SOC single point with band energies, 4 runs (6 atoms, 400 k-points): from 13 s (bands at 30 k-points) to 21 s (bands at 76 k-points) on 16 vCPUs (AMD EPYC), summing to 65 s.", "r²SCAN+SOC single point with band energies, 2 runs (6 atoms, 400 k-points): 3.3 min (bands at 130 k-points) and 3.6 min (bands at 131 k-points) on 4 vCPUs (Intel Xeon).", "BoltzTraP2, band interpolation and Boltzmann transport, 4 runs (6 atoms, 10 bands): from 21 s to 62 s (both of those: 403 irreducible k-points) on 4 vCPUs (Intel Xeon), summing to 2.5 min.", "BoltzTraP2, band interpolation and search for valleys (6 atoms, 10 bands, 148 irreducible k-points): 11 s on 4 vCPUs (Intel Xeon).", "Together these used 56 vCPU-minutes."]}}